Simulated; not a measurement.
{"material": "amorphous B₅₇N₃₁H₁₂ at 2.640 g/cm³", "family": "covalent amorphous films", "design": {"base": "B", "second": "H", "second_percent": 12, "third": "N", "third_percent": 31, "fourth": null, "fourth_percent": 0, "packing": 88}, "nominal_atomic_percent": {"B": 57.0, "H": 12.0, "N": 31.0}, "method": "One cell of this glass, which learned potentials quenched from the melt and DFT then relaxed. One cell's values scatter about the glass's. Springs hindered gas molecules from forming while it was hot, and where there is Si they also hinder any O from bonding to C or H. The density is an input. So fast a quench leaves far more dangling bonds than a real film has, and the composition may really crystallise or unmix. VASP then calculated the cells in r²SCAN+rVV10 at one k-point, without spin. A learned potential proposes how the ions follow a strain or a field, and directions in which it slides are pinned. That can leave one cell's modulus a fifth too high. The moduli are Voigt's averages, an upper bound. Neighbours are counted within 0.4 Å of the sum of their covalent radii but not across four-membered rings, and their means are over the atoms other than hydrogen. The mean bond length averages each kind of bond's median, and leaves out bonds to hydrogen. The formation energy is from the elements' crystals and molecules, with no correction. The electrons' responses are plain r²SCAN's. The spectrum is of independent electrons on a finer mesh, with the empty bands raised by HSE06's shift. The index is at 633 nm, from ε∞ in a finite field, with that spectrum's dispersion.", "check_against_measurements": {"summary": "Against measurements on deposited films, at their measured densities, this method's mean error, and its root-mean-square error in a change, were: Young's modulus 15% high and 31% (9 cases, and 4 with no value); index 31% high and 76% (10 cases, and 7 with no value); dielectric constant κ 4% low and 23% (13 cases, and 1 with no value). Over amorphous materials of all sorts, they were 1% high and 2% for 50 bond lengths, and 1% high and 13% for 53 coordination numbers. The index did no better than predicting no change. No formation energy or thermal conductivity was compared.", "properties": {"Young's modulus": {"bar": "missed, with an error in a change of 31%, against a bar of 22% and 143% for predicting no change", "least_change_taken_as_resolved": "37%"}, "dielectric constant κ": {"bar": "missed, with an error in a change of 23%, against a bar of 15% and 40% for predicting no change", "least_change_taken_as_resolved": "27%"}, "mean bond length": {"bar": "missed, with an error in a change of 2.7% among films, against a bar of 2% and 22% for predicting no change", "least_change_taken_as_resolved": "4%"}, "mean coordination number": {"bar": "missed, with an error in a change of 13% (15% among films), against a bar of 10% and 69% for predicting no change", "least_change_taken_as_resolved": "17%"}}, "failed": {"refractive index": "an error in a change of 76%, against a bar of 3.5% and 18% for predicting no change"}}, "atoms_in_the_cell": {"B": 63, "H": 13, "N": 34}, "density_g_per_cm3": 2.64, "youngs_modulus_gpa": 388.701, "mean_coordination": 4.093, "mean_bond_length_angstrom": 1.595, "formation_energy_ev_per_atom": -0.514, "pressure_gpa": 9.614, "bulk_modulus_gpa": 248.168, "shear_modulus_gpa": 156.867, "hse06_gap_between_levels_at_gamma_ev": 0.521, "failures": ["It gave no response to a field. Its ε∞ was very uneven or far too large, as a level in the gap can make it, and is left out."], "structure_from_the_learned_potential": {"cubic_cell_side_angstrom": 9.029, "positions_angstrom": {"B": [[5.261, 2.325, 1.524], [1.804, 8.029, 4.936], [8.122, 5.445, 0.181], [4.775, 3.974, 8.159], [7.217, 7.318, 2.598], [4.877, 8.907, 8.589], [8.879, 8.157, 0.467], [5.072, 5.716, 3.463], [2.201, 7.402, 0.478], [1.351, 4.991, 5.986], [5.052, 8.232, 1.071], [7.733, 2.064, 0.813], [3.984, 8.851, 3.993], [7.114, 7.162, 7.915], [6.932, 2.773, 3.102], [6.226, 3.602, 5.481], [8.341, 6.178, 2.925], [3.134, 6.132, 7.351], [2.525, 2.297, 6.754], [7.886, 5.011, 6.676], [6.405, 0.076, 0.487], [3.815, 0.324, 0.822], [2.862, 5.122, 0.539], [0.341, 2.779, 2.487], [7.243, 5.903, 1.559], [5.65, 6.883, 2.038], [2.34, 8.864, 3.531], [2.958, 7.306, 3.86], [4.391, 8.509, 7.049], [5.737, 1.474, 8.25], [4.011, 0.673, 5.947], [6.764, 8.951, 4.31], [8.621, 3.677, 4.713], [3.635, 4.036, 5.919], [5.754, 5.176, 2.003], [6.77, 5.09, 3.438], [8.822, 8.694, 5.259], [4.757, 7.082, 8.901], [5.99, 6.006, 4.918], [0.426, 1.68, 5.948], [4.438, 2.711, 3.887], [1.969, 3.132, 4.373], [5.292, 8.885, 5.095], [2.477, 0.565, 5.06], [5.45, 0.544, 3.44], [8.112, 0.762, 7.819], [7.18, 2.523, 6.293], [6.435, 7.582, 5.32], [1.557, 9.016, 2.065], [2.783, 8.494, 6.398], [4.15, 2.28, 6.439], [0.01, 6.287, 4.597], [2.038, 6.282, 2.836], [3.509, 2.584, 8.894], [1.067, 2.193, 0.082], [5.072, 3.955, 1.221], [4.406, 7.222, 5.017], [2.746, 2.257, 2.101], [6.233, 8.575, 2.266], [5.511, 5.428, 7.172], [0.616, 6.466, 7.789], [7.342, 6.655, 4.188], [8.178, 8.71, 2.73]], "H": [[3.385, 4.764, 2.574], [7.9, 3.985, 7.329], [1.989, 7.051, 1.665], [1.843, 4.794, 0.032], [5.949, 4.274, 8.367], [1.972, 0.34, 0.017], [6.462, 0.689, 6.505], [6.963, 7.659, 6.497], [4.147, 5.045, 3.743], [8.843, 4.513, 0.261], [2.187, 8.638, 7.411], [1.848, 4.402, 2.176], [0.807, 8.918, 6.987]], "N": [[2.188, 2.314, 8.179], [5.568, 2.103, 3.064], [0.657, 3.296, 3.73], [1.674, 5.842, 7.071], [5.806, 6.507, 8.064], [2.575, 5.099, 2.061], [0.489, 7.489, 5.301], [0.668, 6.069, 3.26], [6.351, 1.664, 0.588], [0.011, 0.424, 6.627], [4.733, 3.243, 5.242], [3.888, 4.041, 0.346], [3.831, 1.784, 1.176], [2.355, 4.26, 5.293], [0.848, 7.358, 8.878], [8.17, 0.258, 4.099], [7.969, 2.589, 2.115], [1.783, 1.853, 5.517], [8.456, 2.561, 5.708], [1.407, 2.411, 1.529], [3.314, 6.518, 8.883], [3.753, 7.285, 6.462], [7.602, 8.453, 8.721], [8.723, 1.773, 8.829], [0.175, 8.784, 1.744], [6.852, 1.354, 7.198], [8.959, 4.969, 5.525], [4.106, 4.918, 7.044], [2.417, 8.873, 0.794], [3.097, 2.703, 3.42], [6.405, 5.035, 6.084], [8.186, 6.093, 7.768], [4.698, 2.487, 7.843], [7.136, 3.775, 4.136]]}}, "structure_relaxed_by_dft": {"cubic_cell_side_angstrom": 9.029, "positions_angstrom": {"B": [[5.269, 2.318, 1.528], [1.852, 7.957, 4.951], [8.096, 5.426, 0.173], [4.729, 3.968, 8.12], [7.223, 7.317, 2.587], [4.88, 8.916, 8.593], [8.889, 8.165, 0.46], [4.959, 5.685, 3.59], [2.201, 7.406, 0.457], [1.347, 4.976, 5.994], [5.024, 8.265, 1.114], [7.74, 2.065, 0.815], [3.99, 8.887, 3.998], [7.114, 7.144, 7.993], [6.932, 2.771, 3.102], [6.226, 3.618, 5.482], [8.353, 6.202, 2.893], [3.13, 6.117, 7.367], [2.519, 2.306, 6.742], [7.88, 5.029, 6.671], [6.403, 0.074, 0.492], [3.805, 0.335, 0.786], [2.876, 5.133, 0.536], [0.342, 2.78, 2.483], [7.184, 5.839, 1.566], [5.648, 6.913, 1.937], [2.381, 8.871, 3.52], [2.995, 7.297, 3.849], [4.397, 8.457, 7.108], [5.737, 1.486, 8.251], [4.082, 0.637, 5.938], [6.781, 8.935, 4.285], [8.62, 3.674, 4.713], [3.644, 4.032, 5.914], [5.671, 5.22, 2.11], [6.713, 5.123, 3.485], [8.814, 8.667, 5.265], [4.764, 7.092, 8.939], [5.967, 6.024, 4.967], [0.416, 1.666, 5.941], [4.439, 2.709, 3.885], [1.972, 3.125, 4.363], [5.301, 8.895, 5.04], [2.466, 0.537, 5.059], [5.456, 0.557, 3.421], [8.115, 0.774, 7.809], [7.181, 2.531, 6.313], [6.439, 7.604, 5.312], [1.578, 9.011, 2.045], [2.824, 8.498, 6.397], [4.167, 2.246, 6.409], [9.019, 6.288, 4.595], [2.046, 6.301, 2.824], [3.519, 2.578, 8.887], [1.069, 2.2, 0.073], [5.035, 3.976, 1.293], [4.429, 7.162, 5.016], [2.749, 2.274, 2.083], [6.214, 8.573, 2.245], [5.533, 5.388, 7.235], [0.621, 6.46, 7.785], [7.33, 6.656, 4.183], [8.225, 8.653, 2.738]], "H": [[3.389, 4.79, 2.57], [7.875, 3.994, 7.347], [1.967, 7.039, 1.629], [1.854, 4.802, 0.032], [5.932, 4.312, 8.231], [1.945, 0.336, 9.023], [6.45, 0.706, 6.507], [6.958, 7.712, 6.439], [4.058, 4.98, 3.838], [8.894, 4.542, 0.242], [2.222, 8.669, 7.406], [1.856, 4.417, 2.167], [0.823, 8.937, 6.993]], "N": [[2.194, 2.334, 8.165], [5.569, 2.1, 3.063], [0.656, 3.286, 3.731], [1.672, 5.817, 7.085], [5.822, 6.515, 8.102], [2.581, 5.117, 2.048], [0.519, 7.478, 5.291], [0.67, 6.059, 3.251], [6.356, 1.674, 0.588], [0.006, 0.409, 6.624], [4.739, 3.24, 5.239], [3.915, 4.067, 0.34], [3.832, 1.801, 1.16], [2.354, 4.245, 5.304], [0.845, 7.35, 8.862], [8.191, 0.259, 4.097], [7.972, 2.599, 2.111], [1.776, 1.828, 5.521], [8.453, 2.567, 5.724], [1.407, 2.423, 1.513], [3.316, 6.52, 8.886], [3.767, 7.257, 6.474], [7.596, 8.447, 8.728], [8.729, 1.761, 8.823], [0.192, 8.802, 1.724], [6.851, 1.361, 7.205], [8.951, 4.97, 5.537], [4.102, 4.903, 7.053], [2.412, 8.881, 0.765], [3.101, 2.71, 3.408], [6.402, 5.049, 6.105], [8.183, 6.108, 7.757], [4.696, 2.486, 7.833], [7.123, 3.783, 4.139]]}}, "run_times": ["melt and quenches on learned NEPs in LAMMPS, and an anneal on PET-MAD-S 1.6, 6 runs (106 to 110 atoms): 7,137 to 7,267 s each on 4 vCPUs (AMD EPYC).", "r²SCAN+rVV10 relaxation in VASP, 6 runs (106 to 110 atoms): 280 to 714 s each on 16 vCPUs (AMD EPYC, Intel Xeon).", "r²SCAN response to a field in VASP, 4 runs (106 to 110 atoms): 530 to 776 s each on 16 vCPUs (AMD EPYC, Intel Xeon).", "r²SCAN+rVV10 force constants in VASP, 3 runs (106 to 110 atoms): 535 to 692 s each on 16 vCPUs (AMD EPYC, Intel Xeon).", "r²SCAN+rVV10 elastic constants in VASP, 5 runs (106 to 110 atoms): 732 to 1,168 s each on 16 vCPUs (AMD EPYC, Intel Xeon).", "HSE06 levels in VASP, 4 runs (106 to 110 atoms): 64 to 113 s each on 16 vCPUs (AMD EPYC, Intel Xeon).", "r²SCAN optical spectrum in VASP, 4 runs (106 to 110 atoms): 244 to 354 s each on 16 vCPUs (AMD EPYC).", "r²SCAN+rVV10 force constants in VASP, with no result: 420 s on 16 vCPUs (AMD EPYC).", "r²SCAN+rVV10 elastic constants in VASP, with no result: 439 s on 16 vCPUs (AMD EPYC)."]}